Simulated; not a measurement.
{"film": "amorphous In–Ga oxide (In:Ga = 1:1)", "defect": "one added H", "method": "Plane-wave PAW DFT in VASP 6.6.1, with the potentials In_d, Ga_d_GW, Zn, O and H, at 450 eV, in a periodic amorphous cell of about 72 metal atoms, made self-consistent at the one k-point (¼, ¼, ¼). Each run begins with a rough one in PBEsol, which in a charged cell gives a BRMIX warning, as it starts from neutral atoms. Every run is a single point at a structure that r²SCAN relaxed in our DFT code, in a cell that a learned potential had quenched. A defect's structure is a minimum from a search about one site. It needn't be the lowest there, nor its charge the stable one. The cell has one defect for about 100 O, and a uniform background cancels any charge. Its O are matched to the perfect film's by the least movement, which also names any vacant site, and a distance from the defect is from the nearest of that site and its H. r²SCAN and LAK are meta-GGAs, and HSE06 is a screened hybrid. A shift is a core electron's binding energy, as XPS sees it, less its element's mean in the perfect cell. An initial-state shift has no hole, and is that of the depth of r²SCAN's 1s level, for the metals too. A shift with the hole comes from the cost in total energy of taking an electron from one atom's O 1s, In 3d, Ga 2p or Zn 2p shell and out of the cell, while the valence electrons relax, without spin, and the atoms and the other core electrons are held. That cost less the 1s level's depth is set against its mean over eight O, or two atoms of that metal, drawn at random from the perfect cell, and the difference is added to the initial-state shift. A defect's cell is aligned with the perfect one on the levels of the half of the atoms that lie furthest from the defect. The atoms described are any hydroxyl's O, the nearest metal to any H on metal and, where electrons are trapped, the nearby metal or pair of metals whose spheres gain most s electrons in r²SCAN. Beside an H, those must also match the metals that hold the electrons in our DFT code. If that leaves no O or no metal, the most changed one is added, which is that within 4 Å whose 1s level the defect moves most, up or down. In, Ga and Zn count as bonded to O within 2.65, 2.35 and 2.5 Å, and to H within 2.45, 2.2 and 2.25, and H to O within 1.3.", "film's_making": "The film is modelled by 8 cubic, periodic and stoichiometric cells of 180 atoms, with no surface and no hydrogen of their own. A learned potential cooled each from a melt, at 10 K/ps from 1,900 to 700 K, at no pressure. r²SCAN relaxed the cells to zero pressure, though a cube keeps a shear stress of about 1 GPa, and aged them: it put a vacancy (neutral, and +2) or a proton at each O, or a hydride beside each metal atom, relaxed, undid that and relaxed again, and kept any form that was over 0.04 eV lower with no O–O or metal–metal bond. A wider search can still find lower ones. A sputtered or ALD film isn't made so, and its structure may differ.", "known_errors": "An initial-state shift can have the wrong sign beside a defect: in our first 450 or so defects, r²SCAN's hole added 0.4 to 1.0 eV at a hydroxyl, and took 0.3 to 1.0 eV from a metal with trapped electrons, 0.2 ± 0.1 from a hydride's metal and 0.1 ± 0.2 from an O beside a vacancy. Beside a charged defect that was alone, with no free carriers, the shifts would be roughly 0.2 eV higher for each positive charge and lower for each negative one, which can be 100% of them, and that isn't added. The few drawn atoms leave the zero of the shifts with a hole unsure by about 0.04 eV, or 8% of a shift of 0.5 eV. In five defects' cells, a cutoff of 600 eV or four k-points moved r²SCAN's shifts by at most 0.01 eV, or 2% of their mean size. Between gases, such shifts were within about 5% of those of PySCF with all electrons, though each metal had only two or three gases. No larger cell was tried, and no second code has repeated a film.", "lab_check": "Against hydroxyls' measured O 1s shifts in eight crystalline hydroxides and oxyhydroxides, r²SCAN's were 14% (0.16 eV) off on average, mostly too small, which passes our bar of 25%. LAK's and HSE06's were 12% off. In amorphous InGaZnO₄, ZnGa₂O₄ and ZnAl₂O₄, seven separations of O 1s from a metal's line, less the same in that metal's own oxide, were 92% (0.23 eV) off in r²SCAN, which misses that bar, though the sources themselves scatter by 0.1 to 0.3 eV. The shifts of metal–metal bonds in GaSe and InSe had the right sign and were 33% too small, but are too few for a test. No shift at a vacancy or a hydride was checked.", "series": "XPS shifts: added H atoms in amorphous In–Ga oxide (In:Ga = 1:1)", "cell": {"name": "cell 5, site 99", "atoms_with_no_defect": "In36 Ga36 O108", "side_Å": 13.21, "film's_density_g/cm³": 6.02}, "charge": "−1", "hydrogen_is": "H on metal", "atoms_within_4_Å_of_the_defect_or_described_below,_by_their_numbers_in_this_cell,_xyz_in_Å": "H 180: 0.00 0.00 0.00; Ga 53: 1.07 1.24 0.58; In 20: 0.34 -1.60 0.99; O 167: 1.07 0.10 2.10; O 151: -0.13 -0.33 -2.36; O 170: 2.13 0.88 -0.94; O 75: -0.30 2.51 0.13; O 142: -1.76 -1.85 0.47; O 132: 1.54 -2.19 -0.75; Ga 41: 1.80 -0.58 -2.24; Ga 59: -1.69 2.22 -1.08; O 97: -2.77 0.80 -0.83; In 28: -3.36 -0.40 0.90; O 77: 2.31 2.48 1.37; O 89: -0.94 -2.29 2.84; In 30: -0.18 1.17 -3.78; In 1: -2.41 -2.95 -1.17", "about_this_form": ["This form came from a search for H on metal, which usually isn't the lowest at this charge: in r²SCAN a hydroxyl beside a metal–metal bond is often lower."], "atoms": [{"line": "O 1s of atom 167", "is": "the most changed O within 4 Å", "neighbours_(and_how_many_O_each_metal_has)": "Ga at 1.90 Å (4 O), In at 2.05 Å (5 O), In at 2.16 Å (5 O)", "from_the_defect_Å": 2.36, "in_the_perfect_film": "Ga at 1.85 Å (4 O), In at 2.12 Å (5 O), In at 2.17 Å (5 O)", "moved_from_there_Å": 0.28, "initial-state_shift_in_r²SCAN_eV": -0.54, "of_which_the_change_from_the_perfect_film_eV": -0.89, "shift_with_the_hole_eV": {"r²SCAN": -0.6, "LAK": -0.62, "HSE06": -0.63}}, {"line": "Ga 2p of atom 53", "is": "the nearest metal to an H on metal", "neighbours": "O at 1.89, 1.90, 1.92 and 1.92 Å; H at 1.74 Å; nearest metal In at 2.97 Å", "from_the_defect_Å": 1.74, "in_the_perfect_film": "O at 1.83, 1.83, 1.85 and 1.85 Å; nearest metal Ga at 3.09 Å", "moved_from_there_Å": 0.22, "initial-state_shift_in_r²SCAN_eV": -0.49, "of_which_the_change_from_the_perfect_film_eV": -0.38, "shift_with_the_hole_eV": {"r²SCAN": -0.65, "LAK": -0.66, "HSE06": -0.67}}], "other_atoms_within_4_Å": {"columns": "the atom (and its neighbours), its distance from the defect in Å, its initial-state shift in r²SCAN, and the change in that from the perfect film, in eV", "rows": ["In 20 (5 O and 1 H, was 5 O) 1.91 0.20 -0.22", "O 151 (In2Ga) 2.38 -0.83 -0.11", "O 170 (Ga3) 2.49 -0.17 -0.28", "O 75 (Ga3) 2.53 0.06 -0.34", "O 142 (In4) 2.59 -0.43 -0.12", "O 132 (In2Ga2) 2.78 -0.14 -0.17", "Ga 41 (6 O) 2.93 -0.49 -0.03", "Ga 59 (4 O) 2.99 -0.44 -0.04", "O 97 (InGa2) 3.00 -0.32 -0.01", "In 28 (6 O) 3.50 -0.21 -0.03", "O 77 (InGa2) 3.66 -0.32 -0.34", "O 89 (In3Ga) 3.77 0.35 -0.17", "In 30 (5 O) 3.96 -0.14 -0.01", "In 1 (6 O) 3.99 -0.25 -0.03"]}, "initial-state_shifts_in_r²SCAN_of_the_cell's_108_O": {"mean_change_from_the_perfect_film_of_the_9_within_4_Å_eV": -0.27, "greatest_eV": {"here": 0.98, "at_the_same_sites_in_the_perfect_film": 0.98}, "number_over_+0.8_eV": {"here": 2, "at_the_same_sites_in_the_perfect_film": 2}}, "rough_addition_to_the_shifts_beside_the_defect_if_it_were_alone,_with_no_background_or_free_carriers,_as_a_point_charge_in_the_film's_calculated_static_permittivity_eV": -0.2, "mean_seconds_for_one_hole_on_16_vCPUs,_with_the_last_two_starting_from_r²SCAN's_orbitals": {"the start in PBEsol": 322, "r²SCAN": 498, "LAK": 624, "HSE06": 3142}, "run_times": ["r²SCAN ground state, with core levels and field gradients, in VASP, 2 runs (180 to 181 atoms): 480 to 792 s each on 16 vCPUs (Intel Xeon).", "single points with a core hole in r²SCAN, then LAK, then HSE06, in VASP, 2 runs (181 atoms): 3,912 to 5,262 s each on 16 vCPUs (AMD EPYC).", "LAK ground state, with core levels and field gradients, in VASP (181 atoms): 1,174 s on 16 vCPUs (AMD EPYC).", "HSE06 ground state, with core levels and field gradients, in VASP (181 atoms): 2,389 s on 16 vCPUs (AMD EPYC)."]}